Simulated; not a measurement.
{"material": "amorphous C₆₅H₃₅ at 1.858 g/cm³", "family": "covalent amorphous films", "design": {"base": "C", "second": "H", "second_percent": 35, "third": null, "third_percent": 0, "fourth": null, "fourth_percent": 0, "packing": 70}, "nominal_atomic_percent": {"C": 65.0, "H": 35.0}, "method": "One cell of this glass, which learned potentials quenched from the melt and DFT then relaxed. One cell's values scatter about the glass's. Springs hindered gas molecules from forming while it was hot, and where there is Si they also hinder any O from bonding to C or H. The density is an input. So fast a quench leaves far more dangling bonds than a real film has, and the composition may really crystallise or unmix. VASP then calculated the cells in r²SCAN+rVV10 at one k-point, without spin. A cell counts as relaxed if no force is over 0.15 eV/Å. A learned potential proposes how the ions follow a strain or a field, and directions in which it slides are pinned. That can leave one cell's modulus a fifth too high. The moduli are Voigt's averages, an upper bound. Neighbours are counted within 0.4 Å of the sum of their covalent radii but not across four-membered rings, and their means are over the atoms other than hydrogen. The mean bond length averages each kind of bond's median, and leaves out bonds to hydrogen. The formation energy is from the elements' crystals and molecules, whose runs had their own cutoff and k-meshes, with no correction. The electrons' responses are plain r²SCAN's. The spectrum is of independent electrons on a finer mesh, with the empty bands raised by HSE06's shift. The index is at 633 nm, from ε∞ in a finite field, with that spectrum's dispersion. A defect's absorption can pull a cell's index below √ε∞.", "check_against_measurements": {"summary": "Against measurements on deposited films, at their measured densities, this method's mean error, and its root-mean-square error in a change, were: Young's modulus 15% high and 31% (9 cases, and 4 with no value); index 31% high and 76% (10 cases, and 7 with no value); dielectric constant κ 4% low and 23% (13 cases, and 1 with no value). Over amorphous materials of all sorts, they were 1% high and 2% for 50 bond lengths, and 1% high and 13% for 53 coordination numbers. The index did no better than predicting no change. No formation energy or thermal conductivity was compared.", "properties": {"Young's modulus": {"bar": "missed, with an error in a change of 31%, against a bar of 22% and 143% for predicting no change", "least_change_taken_as_resolved": "37%"}, "dielectric constant κ": {"bar": "missed, with an error in a change of 23%, against a bar of 15% and 40% for predicting no change", "least_change_taken_as_resolved": "27%"}, "mean bond length": {"bar": "missed, with an error in a change of 2.7% among films, against a bar of 2% and 22% for predicting no change", "least_change_taken_as_resolved": "4%"}, "mean coordination number": {"bar": "missed, with an error in a change of 13% (15% among films), against a bar of 10% and 69% for predicting no change", "least_change_taken_as_resolved": "17%"}}, "failed": {"refractive index": "an error in a change of 76%, against a bar of 3.5% and 18% for predicting no change"}}, "atoms_in_the_cell": {"C": 86, "H": 46}, "density_g_per_cm3": 1.858, "youngs_modulus_gpa": 112.61, "mean_coordination": 3.163, "mean_bond_length_angstrom": 1.43, "formation_energy_ev_per_atom": 0.211, "pressure_gpa": 4.28, "bulk_modulus_gpa": 91.53, "shear_modulus_gpa": 43.481, "failures": [], "structure_from_the_learned_potential": {"cubic_cell_side_angstrom": 9.881, "positions_angstrom": {"C": [[6.664, 7.28, 2.936], [0.309, 6.882, 4.994], [0.967, 7.856, 9.757], [9.632, 8.132, 4.959], [5.108, 0.396, 7.222], [5.048, 0.98, 1.564], [5.839, 8.125, 0.409], [1.633, 3.536, 2.996], [5.713, 3.205, 3.344], [9.526, 6.731, 7.245], [3.197, 4.177, 0.714], [5.11, 0.619, 0.147], [3.883, 4.443, 9.41], [8.683, 8.435, 0.9], [1.794, 4.199, 5.453], [4.892, 0.318, 5.823], [5.166, 9.114, 8.054], [2.928, 3.193, 2.898], [9.048, 8.05, 7.239], [9.284, 1.418, 2.011], [2.25, 7.398, 9.561], [6.702, 3.687, 4.127], [7.263, 4.736, 6.573], [9.256, 1.019, 4.831], [4.501, 9.036, 5.218], [4.896, 7.931, 7.396], [8.151, 7.701, 9.562], [0.979, 4.138, 1.815], [5.679, 5.23, 2.048], [0.301, 8.574, 0.852], [6.83, 5.791, 2.812], [4.42, 5.763, 6.808], [8.375, 8.608, 8.342], [5.322, 9.201, 9.51], [5.85, 8.168, 1.992], [6.903, 7.787, 4.182], [9.213, 8.839, 6.09], [9.287, 1.785, 0.575], [7.079, 5.16, 7.925], [8.478, 2.155, 2.861], [1.703, 0.132, 4.534], [1.734, 3.939, 0.533], [0.278, 0.483, 2.586], [8.001, 0.055, 8.274], [3.217, 3.9, 5.728], [7.075, 7.03, 5.365], [8.915, 0.362, 6.065], [7.467, 4.259, 8.904], [1.0, 4.254, 7.676], [3.781, 4.529, 6.956], [0.476, 0.562, 4.004], [6.713, 7.227, 9.519], [8.297, 0.953, 7.2], [3.933, 8.933, 3.882], [1.722, 2.676, 9.544], [5.175, 1.646, 7.817], [3.231, 7.411, 0.625], [8.159, 2.317, 0.094], [2.027, 3.267, 8.161], [3.202, 8.11, 1.809], [2.654, 9.405, 3.649], [7.661, 3.339, 6.323], [2.064, 9.378, 6.932], [5.08, 6.591, 7.804], [6.969, 5.065, 4.125], [0.581, 1.637, 9.538], [1.014, 4.861, 6.452], [2.229, 8.97, 2.327], [8.019, 2.416, 7.389], [4.351, 8.033, 2.735], [7.541, 2.879, 4.982], [0.307, 6.14, 6.2], [8.369, 1.96, 4.262], [4.464, 7.893, 6.031], [1.029, 3.563, 4.355], [3.761, 3.767, 1.9], [3.313, 4.097, 8.2], [7.937, 2.962, 8.687], [4.11, 6.59, 5.715], [1.89, 0.384, 5.957], [0.719, 6.356, 3.686], [6.302, 6.351, 8.482], [5.1, 4.054, 2.368], [7.143, 5.636, 5.382], [0.958, 9.33, 1.86], [5.12, 1.719, 9.182]], "H": [[8.445, 7.876, 1.814], [8.753, 6.805, 9.456], [8.193, 9.399, 1.027], [7.083, 7.576, 6.289], [0.357, 7.527, 8.955], [6.177, 9.166, 2.259], [5.211, 2.544, 7.22], [0.756, 7.138, 2.936], [6.044, 1.069, 2.011], [9.813, 3.849, 1.731], [7.934, 2.976, 2.431], [1.686, 5.859, 3.7], [4.448, 0.338, 2.189], [1.041, 0.667, 9.701], [4.596, 1.957, 1.604], [4.907, 4.774, 9.425], [4.932, 1.242, 5.262], [3.401, 2.676, 3.714], [3.828, 4.213, 4.875], [0.013, 3.946, 4.349], [9.386, 6.128, 8.119], [0.966, 5.22, 1.911], [3.574, 6.286, 4.833], [1.678, 1.406, 6.251], [7.34, 4.57, 0.054], [0.261, 4.563, 8.402], [5.252, 5.855, 1.287], [9.488, 8.553, 3.983], [1.393, 4.762, 9.788], [7.319, 2.433, 0.768], [7.77, 5.604, 2.244], [2.132, 9.697, 7.964], [4.103, 6.823, 0.405], [2.143, 8.322, 6.73], [0.189, 1.603, 8.524], [2.611, 2.103, 9.819], [2.187, 2.455, 7.453], [5.117, 2.687, 9.65], [6.824, 8.858, 4.325], [4.403, 7.004, 3.12], [2.44, 6.87, 8.633], [7.444, 0.456, 9.098], [3.374, 2.807, 5.752], [5.4, 2.187, 3.479], [0.897, 2.531, 4.708], [9.854, 5.63, 3.374]]}}, "structure_relaxed_by_dft": {"cubic_cell_side_angstrom": 9.881, "positions_angstrom": {"C": [[6.664, 7.297, 2.956], [0.309, 6.878, 4.994], [0.958, 7.879, 9.749], [9.653, 8.14, 4.97], [5.127, 0.399, 7.204], [5.037, 0.997, 1.568], [5.834, 8.14, 0.415], [1.606, 3.538, 2.986], [5.686, 3.211, 3.343], [9.528, 6.721, 7.252], [3.177, 4.2, 0.695], [5.11, 0.629, 0.142], [3.879, 4.44, 9.393], [8.689, 8.458, 0.915], [1.785, 4.194, 5.433], [4.928, 0.327, 5.795], [5.175, 9.108, 8.039], [2.903, 3.193, 2.884], [9.054, 8.041, 7.254], [9.266, 1.423, 2.014], [2.246, 7.384, 9.558], [6.682, 3.69, 4.137], [7.273, 4.74, 6.591], [9.277, 1.046, 4.837], [4.556, 9.041, 5.192], [4.939, 7.919, 7.37], [8.151, 7.705, 9.59], [0.968, 4.17, 1.8], [5.669, 5.235, 2.038], [0.315, 8.616, 0.835], [6.788, 5.808, 2.841], [4.436, 5.748, 6.8], [8.379, 8.601, 8.364], [5.317, 9.2, 9.504], [5.845, 8.188, 1.999], [6.931, 7.809, 4.193], [9.218, 8.838, 6.1], [9.276, 1.786, 0.583], [7.106, 5.176, 7.951], [8.455, 2.16, 2.854], [1.736, 0.16, 4.565], [1.716, 3.942, 0.514], [0.305, 0.508, 2.59], [7.986, 0.047, 8.271], [3.208, 3.873, 5.709], [7.087, 7.032, 5.378], [8.923, 0.37, 6.068], [7.482, 4.265, 8.926], [1.002, 4.198, 7.647], [3.775, 4.519, 6.935], [0.527, 0.608, 4.013], [6.702, 7.199, 9.553], [8.286, 0.945, 7.195], [3.96, 8.925, 3.877], [1.722, 2.66, 9.545], [5.204, 1.642, 7.799], [3.229, 7.406, 0.612], [8.132, 2.285, 0.092], [2.046, 3.224, 8.148], [3.203, 8.124, 1.806], [2.665, 9.386, 3.684], [7.661, 3.343, 6.34], [2.106, 9.402, 6.989], [5.076, 6.57, 7.809], [6.961, 5.065, 4.146], [0.56, 1.648, 9.519], [1.021, 4.865, 6.444], [2.234, 8.962, 2.357], [8.009, 2.42, 7.391], [4.363, 8.031, 2.723], [7.536, 2.883, 4.981], [0.303, 6.128, 6.196], [8.358, 1.972, 4.262], [4.525, 7.885, 5.998], [1.0, 3.564, 4.349], [3.734, 3.798, 1.891], [3.319, 4.072, 8.179], [7.929, 2.96, 8.693], [4.167, 6.579, 5.679], [1.87, 0.385, 6.002], [0.702, 6.351, 3.678], [6.314, 6.348, 8.499], [5.085, 4.054, 2.356], [7.163, 5.633, 5.402], [0.972, 9.372, 1.868], [5.154, 1.721, 9.179]], "H": [[8.502, 7.911, 1.854], [8.754, 6.803, 9.497], [8.172, 9.412, 1.037], [7.067, 7.578, 6.306], [0.333, 7.514, 8.972], [6.166, 9.188, 2.274], [5.264, 2.538, 7.196], [0.703, 7.138, 2.928], [6.036, 1.15, 1.995], [9.791, 3.911, 1.721], [7.943, 3.008, 2.427], [1.692, 5.887, 3.674], [4.48, 0.332, 2.211], [1.006, 0.665, 9.646], [4.527, 1.95, 1.604], [4.916, 4.741, 9.419], [4.947, 1.261, 5.242], [3.378, 2.645, 3.682], [3.819, 4.152, 4.836], [9.865, 3.96, 4.355], [9.393, 6.121, 8.133], [1.001, 5.256, 1.89], [3.664, 6.265, 4.776], [1.549, 1.386, 6.293], [7.327, 4.56, 0.082], [0.208, 4.45, 8.346], [5.259, 5.863, 1.268], [9.533, 8.579, 3.995], [1.345, 4.75, 9.755], [7.271, 2.348, 0.75], [7.734, 5.629, 2.264], [2.114, 9.73, 8.022], [4.096, 6.808, 0.398], [2.283, 8.35, 6.804], [0.153, 1.638, 8.509], [2.605, 2.087, 9.849], [2.226, 2.39, 7.466], [5.17, 2.693, 9.646], [6.876, 8.884, 4.341], [4.389, 6.985, 3.087], [2.415, 6.807, 8.651], [7.424, 0.452, 9.095], [3.34, 2.775, 5.77], [5.364, 2.194, 3.493], [0.86, 2.518, 4.709], [9.855, 5.602, 3.37]]}}, "run_times": ["melt and quenches on learned NEPs in LAMMPS, and an anneal on PET-MAD-S 1.6, 6 runs (131 to 132 atoms): 4,427 to 7,813 s each on 4 vCPUs (AMD EPYC, Intel Xeon).", "r²SCAN+rVV10 relaxation in VASP, 6 runs (131 to 132 atoms): 322 to 588 s each on 16 vCPUs (AMD EPYC, Intel Xeon).", "r²SCAN response to a field in VASP, with no result, 3 runs: 50 to 69 s each on 16 vCPUs (AMD EPYC).", "r²SCAN+rVV10 elastic constants in VASP, 6 runs (131 to 132 atoms): 555 to 1,048 s each on 16 vCPUs (AMD EPYC, Intel Xeon).", "HSE06 levels in VASP, 4 runs (131 to 132 atoms): 89 to 660 s each on 16 vCPUs (AMD EPYC).", "r²SCAN optical spectrum in VASP, 4 runs (131 to 132 atoms): 289 to 397 s each on 16 vCPUs (AMD EPYC, Intel Xeon).", "r²SCAN response to a field in VASP (132 atoms): 1,684 s on 16 vCPUs (AMD EPYC).", "a step, with no result: 7,968 s on 16 vCPUs (AMD EPYC).", "r²SCAN+rVV10 force constants in VASP (132 atoms): 806 s on 16 vCPUs (AMD EPYC)."]}